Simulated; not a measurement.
{"formula": "Ba2PbPaS6", "space_group": "P2_1/c", "property": "plasma frequency and Fermi velocity", "method": {"name": "r²SCAN+rVV10", "program": "The DFT code and BoltzTraP2 26.3.1", "known_error": "In our tests on 28 metals, its plasma frequencies missed the measured ones by 13% in the median and were mostly too high, most of all in the magnets Fe and FeSn, at 1.7 and 2.6 times the measured."}, "notes": ["BoltzTraP2 interpolated the bands from 112 irreducible k-points. The sums over the Fermi surface are at 300 K, without spin–orbit coupling. The plasma frequency is Drude's, unscreened. All electrons are taken to have one mean free path λ, which isn't calculated. Correlations that make electrons heavier are left out.", "In reality an actinide's 5f bands are much changed by spin–orbit coupling and by correlation, which are left out, so these figures are only a rough guide wherever those bands reach the Fermi level.", "The remaining notes are on the crystal's structure and ground state.", "Few compounds of Pa have been made, so a missing competing phase is likelier than usual."], "structure": {"cell": {"a": 7.161, "b": 7.546, "c": 12.526, "beta": 124.31}, "sites": [["Ba", "4e", 0.2255, 0.073, 0.7482], ["Pb", "2a", 0, 0, 0], ["Pa", "2d", 0.5, 0, 0.5], ["S", "4e", 0.1548, 0.19, 0.4528], ["S", "4e", 0.2661, 0.705, 0.4505], ["S", "4e", 0.3531, 0.0225, 0.2567]], "relaxed_in": "r²SCAN+rVV10", "starting_structure": "a calculated one from the Alexandria database"}, "values": {"plasma_frequency_eV": 1.3, "rms_fermi_velocity_1e5_m_per_s": 2.12, "resistivity_times_mean_free_path_1e-16_ohm_m2": 62.9, "lowest_plasma_frequency_eV": 1.23, "highest_plasma_frequency_eV": 1.42, "resistivity_times_mean_free_path_along_best_axis_1e-16_ohm_m2": 58.1, "resistivity_times_mean_free_path_along_worst_axis_1e-16_ohm_m2": 65.8}, "ground_state": {"method": "r²SCAN+rVV10", "program": "dft", "energy_above_hull_meV_per_atom": 53, "magnetic_order": "none"}, "notes_on_the_results": {"notes": ["The plasma frequency is 1.42 eV at 13° from c, 1.26 at 13° from the normal to the bc plane and 1.23 along b, with a root mean square of 1.30. On their own k-mesh, these sums have 0.40 states per eV and atom at the Fermi level.", "The resistivity times λ is 58.1 × 10⁻¹⁶ Ω m² along c, 65.3 along b and 65.8 normal to the bc plane, with a harmonic mean of 62.9."]}, "run_times": {"this_property": ["r²SCAN+rVV10 single point with band energies, 3 runs (20 atoms, 90 k-points): from 23 s (bands at 45 k-points) to 71 s (bands at 320 k-points) on 16 vCPUs (Intel Xeon), summing to 2.1 min.", "BoltzTraP2, band interpolation and Boltzmann transport, 2 runs (20 atoms, 2 bands): 2 s (45 irreducible k-points) and 2 s (112 irreducible k-points) on 4 vCPUs (AMD EPYC).", "Together these used 34 vCPU-minutes."]}}